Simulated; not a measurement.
{"formula": "Fe2Rh5Zn", "space_group": "I4/mmm", "property": "plasma frequency and Fermi velocity", "method": {"name": "r²SCAN", "program": "The DFT code and BoltzTraP2 26.3.1", "known_error": "In our tests on 28 metals, its plasma frequencies missed the measured ones by 13% in the median and were mostly too high, most of all in the magnets Fe and FeSn, at 1.7 and 2.6 times the measured."}, "notes": ["BoltzTraP2 interpolated the bands from 6132 irreducible k-points. The sums over the Fermi surface are at 300 K, without spin–orbit coupling, averaged over magnetic domains. The plasma frequency is Drude's, unscreened. All electrons are taken to have one mean free path λ, which isn't calculated. Correlations that make electrons heavier are left out.", "These are the figures of the magnetic order that is given, and can change much with that order.", "The remaining notes are on the crystal's structure and ground state.", "r²SCAN puts the magnetic metals Cr, Fe and Co too low in energy beside many of their compounds, so one that has been made can seem unstable, most of all where that element is among its competing phases.", "r²SCAN can give a metal moments that are too large, or that the real one lacks, and can choose the wrong order."], "caution": "The crystal's structure or ground state is in some doubt; see the notes after the results.", "values": {"plasma_frequency_eV": 2.98, "rms_fermi_velocity_1e5_m_per_s": 2.58, "resistivity_times_mean_free_path_1e-16_ohm_m2": 16.2, "lowest_plasma_frequency_eV": 2.39, "highest_plasma_frequency_eV": 3.23, "resistivity_times_mean_free_path_along_best_axis_1e-16_ohm_m2": 14.1, "resistivity_times_mean_free_path_along_worst_axis_1e-16_ohm_m2": 22.8}, "structure": {"cell": {"a": 3.868, "c": 14.366}, "sites": [["Fe", "4e", 0, 0, 0.2515], ["Rh", "2a", 0, 0, 0], ["Rh", "8g", 0, 0.5, 0.1315], ["Zn", "2b", 0, 0, 0.5]], "relaxed_in": "r²SCAN", "starting_structure": "a calculated one from the Alexandria database"}, "ground_state": {"method": "r²SCAN", "program": "dft", "energy_above_hull_meV_per_atom": 124, "magnetic_order": "antiferromagnetic"}, "notes_on_the_results": {"notes": ["The plasma frequency is 3.23 eV in the ab plane and 2.39 along c, with a root mean square of 2.98. On their own k-mesh, these sums have 0.68 states per eV and atom at the Fermi level.", "The resistivity times λ is 14.1 × 10⁻¹⁶ Ω m² in the ab plane and 22.8 along c, with a harmonic mean of 16.2.", "The remaining notes are on the crystal's structure and ground state.", "In its magnetic order, a distortion strains the crystal by up to 0.3% and shifts atoms by up to 0.02 Å, which is averaged out in the structure that is given."]}, "run_times": {"this_property": ["r²SCAN single point with band energies, 32 runs (16 atoms, 480 k-points, spin-polarised): from 39 s (bands at 360 k-points) to 2.6 min (bands at 336 k-points) on 16 vCPUs, summing to 37 min.", "BoltzTraP2, band interpolation and Boltzmann transport, 4 runs (16 atoms, 24 bands): from 6 s (113 irreducible k-points) to 30 s (2,018 irreducible k-points) on 4 vCPUs (AMD EPYC), summing to 51 s.", "BoltzTraP2, band interpolation and Boltzmann transport (16 atoms, 24 bands, 6,132 irreducible k-points): 1.7 min on 32 vCPUs (Intel Xeon).", "Together these used 11 vCPU-hours."]}}